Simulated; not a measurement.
{"formula": "Yb3Co4Ge13", "space_group": "Pm-3n", "property": "relaxed structure and formation energy", "method": {"name": "r²SCAN", "program": "dft", "known_error": "On alloys and other crystals with few anions or none in our tests, it missed measured formation enthalpies by 0.05 eV per atom and volumes by 1.5% on average. Its competing phases and elements may have used any of our builds. Put on one zero, their energies agreed within 0.13 meV per atom in nine of ten, but about one magnetic run in fifty ended in another state."}, "notes": ["A learned potential took the relaxation's first steps, and DFT finished it. No distortion of lower symmetry was looked for, except any that an order of spins or orbitals brings, so the crystal may be unstable against one.", "The values with spin–orbit coupling rest on a further run, with no atom moved. All the others leave it out.", "The hull is built from a list of measured and predicted phases of these elements, in the same method. Most of those were relaxed by a learned potential and then loosely by DFT, which in a few left the potential's cell as it was.", "In our tests the cohesive energies of 22 transition metals missed by 0.4 eV per atom on average, and a compound carries its elements' errors in proportion.", "The states at the Fermi level are averaged over about 0.1 eV.", "A label such as Ge1 counts that element's sites, in the structure's order.", "The formation energy is relative to fcc Yb, ferromagnetic fcc Co (lower in r²SCAN than its usual form) and diamond Ge.", "Our list of phases has no other structure of this formula, so none was compared.", "r²SCAN binds trivalent Yb too weakly, by about 0.6 eV for each Yb atom beyond its usual error, and divalent YbCl₂ by 0.4, in our tests against measurement. It also puts Yb's filled 4f levels too high, which narrows the gap of a compound of divalent Yb or closes it. r²SCAN puts the magnetic metals Cr, Fe and Co too low in energy beside many of their compounds, so one that has been made can seem unstable, most of all where that element is among its competing phases. In our tests, the formation energies of CoSb, Co₂P, Zr₂Co, HfCo₂, FeGe, FeSi and Cr₃Si lay about 0.1 to 0.2 eV per atom above measured ones, but those of Pt's alloys with Cr or Fe (CrPt₃, FePt, FePt₃ and Fe₃Pt) lay about as far below."], "caution": "Some of these results are doubtful; see the notes after them.", "values": {"formation_energy_eV_per_atom": -0.273, "energy_above_hull_meV_per_atom": 56, "cohesive_energy_eV_per_atom": 4.04, "band_gap_eV": 0.0, "states_at_fermi_level_per_eV_per_atom": 0.6, "unenhanced_sommerfeld_coefficient_mJ_per_K2_per_mol_of_atoms": 1.41, "density_g_per_cm3": 8.57, "volume_Å3_per_atom": 16.46, "magnetic_order": "none", "formation_energy_with_spin_orbit_eV_per_atom": -0.28, "band_gap_with_spin_orbit_eV": 0.0, "states_at_fermi_level_with_spin_orbit_per_eV_per_atom": 0.89, "dimensions_of_bonding": 3, "is_polar": false, "nearest_neighbours_Å": {"Co–Ge": 2.38, "Ge–Ge": 2.65, "Yb–Ge": 3.06}, "neighbours": {"Yb": "12 Ge (4 at 3.06 and 8 at 3.08 Å) and 4 Co at 3.08 Å", "Co": "6 Ge at 2.38 Å and 3 Yb at 3.08 Å", "Ge1": "12 Ge at 2.94 Å [icosahedron]", "Ge2": "2 Co at 2.38 Å (132° apart), 4 Ge (1 at 2.65, 1 at 2.94 and 2 at 2.98 Å) and 3 Yb (1 at 3.06 and 2 at 3.08 Å)"}, "lowest_mixture_of_other_formulas": [{"formula": "Yb2Co3Ge5", "space_group": "C2/c", "share_of_atoms": 0.5, "formation_energy_eV_per_atom": -0.449, "structure_is_by_analogy": true}, {"formula": "YbCoGe3", "space_group": "I4mm", "share_of_atoms": 0.25, "formation_energy_eV_per_atom": -0.418, "structure_is_by_analogy": true}, {"formula": "Ge", "share_of_atoms": 0.25}], "energy_above_that_mixture_meV_per_atom": 56}, "structure": {"cell": {"a": 8.7}, "sites": [["Yb", "6c", 0.25, 0, 0.5], ["Co", "8e", 0.25, 0.25, 0.25], ["Ge", "2a", 0, 0, 0], ["Ge", "24k", 0, 0.1525, 0.3011]], "relaxed_in": "r²SCAN", "before_relaxation": {"source": "a calculated one from the Materials Project", "space_group": "Pm-3n", "cell": {"a": 8.816}, "sites": [["Yb", "6c", 0.25, 0, 0.5], ["Co", "8e", 0.25, 0.25, 0.25], ["Ge", "2a", 0, 0, 0], ["Ge", "24k", 0, 0.1526, 0.3016]]}}, "notes_on_the_results": {"notes": ["The relaxed crystal is itself among the listed phases, one from the Materials Project, and the Materials Project or the COD lists a sample in its space group.", "No lower state came from starting with parallel or opposed spins. The first, coarse run had moments, which died in the relaxation.", "Spin–orbit coupling's change in the states at the Fermi level is so large that it may come from a sharp peak in the density of states, and is then unreliable."]}, "run_times": {"relaxation_and_ground_state": ["The learned potential PET-OMat, first guess at the structure, which DFT may not use (40 atoms): 11 s on 4 vCPUs (AMD EPYC).", "r²SCAN single point, 3 runs (40 atoms): from 42 s (54 k-points, light settings) to 90 s (4×4×4 k-mesh, light settings) on 4 vCPUs (Intel Xeon), summing to 3.0 min.", "r²SCAN single point, 7 runs (spin-polarised, light settings): from 19 s (40 atoms, 54 k-points) to 5.5 min (80 atoms, 32 k-points) on 16 vCPUs, summing to 11 min.", "r²SCAN relaxation, 3 runs (40 atoms): from 18 s (128 k-points, 2 steps) to 2.8 min (54 k-points, spin-polarised, 6 steps) on 16 vCPUs (Intel Xeon), summing to 4.9 min.", "r²SCAN single point with band energies, 2 runs (40 atoms, 5×5×5 k-mesh, bands at 36 k-points): 26 to 44 s each on 16 vCPUs (Intel Xeon).", "r²SCAN single point with density of states (40 atoms, 32 k-points, 256-point k-mesh for the density of states): 12 s on 16 vCPUs (AMD EPYC).", "r²SCAN+SOC single point with density of states (40 atoms, 32 k-points, 256-point k-mesh for the density of states): 92 s on 16 vCPUs (Intel Xeon).", "Together these used 5.2 vCPU-hours."]}}